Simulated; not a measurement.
{"formula": "MnFe2Sn3", "space_group": "Cmmm", "property": "magnetic ground state among collinear orders", "method": {"name": "r²SCAN", "program": "dft", "known_error": "On metals of V to Ni other than oxides and halides in our tests, it told rightly whether a magnet has a net moment or is an antiferromagnet in 82 of 96, made strong magnets' net moments 14% too large on average, and gave moments to 13 of 22 that have no magnetic order. Its competing phases and elements may have used one too. Put on one zero, their energies agreed within 0.13 meV per atom in nine of ten, but about one magnetic run in fifty ended in another state."}, "notes": ["The moments are spins alone, and a site's is that within a sphere whose radius is about 0.4 of its atom's shortest bond.", "A label such as Sn1 counts that element's sites, in the structure's order.", "The values with spin–orbit coupling rest on a further run, with no atom moved and the spins started along c. All the others leave it out.", "Moments that are too large can reverse the polarisation's sign, as they do in iron.", "r²SCAN puts the magnetic metals Cr, Fe and Co too low in energy beside many of their compounds, so one that has been made can seem unstable, most of all where that element is among its competing phases. r²SCAN puts grey tin, the reference for Sn, about 0.1 eV per atom too far below white tin, the metal (against the real difference in Mehl et al., arXiv:2010.07168). So a metal's formation energy can be about 0.1 eV too high for each Sn atom, as our fit to measured intermetallics also finds, with a wide scatter. That changes its energy above the hull only where elemental Sn is a competing phase.", "In our tests r²SCAN made most magnetic metals' net moments too large, a few by over half. A weak moment can be several times too large, and even a large one may not be real."], "caution": "Some of these results are doubtful; see the notes after them.", "values": {"magnetic_order": "ferromagnetic", "kind_of_order_is_decided_in_this_method": true, "net_moment_μB_per_formula_unit": 7.55, "magnetisation_T": 0.78, "site_moments_μB": {"Mn": 3.24, "Fe": 2.53, "Sn1": -0.14, "Sn2": -0.08}, "spin_polarisation_at_fermi_level_percent": -14, "with_spin_orbit": {"sizes_of_spin_moments_μB": {"Mn": 3.22, "Fe": 2.5}, "net_spin_moment_μB_per_formula_unit": 7.43}, "without_it_on_the_same_k_points": {"sizes_of_spin_moments_μB": {"Mn": 3.22, "Fe": 2.5}, "net_spin_moment_μB_per_formula_unit": 7.42}, "list_of_orders": [{"order": "parallel spins", "energy_meV_per_magnetic_atom": 0}, {"order": "spins opposed in none of the Fe–Fe pairs at 2.66 Å, none of the Fe–Mn pairs at 2.68 Å, all of the Mn–Mn pairs at 4.52 Å and none of the Fe–Fe pairs at 4.66 Å", "energy_meV_per_magnetic_atom": 9.6}, {"order": "spins opposed in none of the Fe–Fe pairs at 2.66 Å, half of the Fe–Mn pairs at 2.68 Å, all of the Mn–Mn pairs at 4.52 Å and all of the Fe–Fe pairs at 4.66 Å", "energy_meV_per_magnetic_atom": 51}, {"order": "spins opposed in all of the Fe–Fe pairs at 2.66 Å, half of the Fe–Mn pairs at 2.68 Å, all of the Mn–Mn pairs at 4.52 Å and all of the Fe–Fe pairs at 4.66 Å", "energy_meV_per_magnetic_atom": 165}, {"order": "Fe opposed to Mn (spins opposed in none of the Fe–Fe pairs at 2.66 Å, all of the Fe–Mn pairs at 2.68 Å, none of the Mn–Mn pairs at 4.52 Å and none of the Fe–Fe pairs at 4.66 Å)", "energy_meV_per_magnetic_atom": 245}]}, "structure": {"cell": {"a": 5.326, "b": 9.321, "c": 4.519}, "sites": [["Mn", "2a", 0, 0, 0], ["Fe", "4e", 0.25, 0.25, 0], ["Sn", "2b", 0.5, 0, 0], ["Sn", "4j", 0, 0.1681, 0.5]], "relaxed_in": "r²SCAN", "starting_structure": "a calculated one from the Open Quantum Materials Database"}, "ground_state": {"method": "r²SCAN", "program": "dft", "energy_above_hull_meV_per_atom": 40}, "notes_on_the_results": {"notes": ["By their coarse meshes of k-points, the list's energies can be several meV off.", "The polarisation is averaged over about 0.1 eV, and is negative since it favours the minority spin.", "This is the lowest state found from ten collinear starts. The list's distances and energies, per Mn or Fe atom, are from rougher runs with fewer k-points, on the structure relaxed from parallel spins. With the two compared states relaxed and with the full k-points, the best other state lies 9.1 meV per Mn or Fe atom higher. The list leaves out further states, from +87 up."]}}